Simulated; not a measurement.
{"formula": "ZnSe2O5", "space_group": "Pbcn", "property": "refractive index and optical absorption", "method": {"name": "r²SCAN by independent particles, moved to HSE06's gap, without excitons, local fields, phonons or spin–orbit coupling", "program": "dft", "known_error": "In our tests on 54 crystals with direct gaps over 1.2 eV, it missed the refractive index measured below the gap by 3% on average, while Abbe numbers were about a quarter too high, and absorption near the edge was often only half the measured."}, "notes": ["The remaining notes are on the crystal's structure and ground state.", "The gap in r²SCAN is typically 20 to 30% too narrow, by our tests."], "values": {"refractive_index_at_long_wavelengths": 1.98, "electronic_permittivity": 3.92, "refractive_index_at_589_nm": 2.03, "refractive_index_at_589_nm_by_polarisation": {"along a": 2.03, "along b": 2.07, "along c": 1.99}, "birefringence_at_long_wavelengths": 0.085, "birefringence_at_589_nm": 0.087, "abbe_number": 28, "onset_of_direct_absorption_at_1_per_μm_eV": 4.72, "onset_above_band_gap_eV": 0.31, "onset_of_direct_absorption_at_10_per_μm_eV": 4.96, "direct_absorption_at_589_nm_per_μm": 0, "efficiency_of_an_ideal_solar_cell_0.5_μm_thick_by_direct_absorption_percent": 0.0}, "structure": {"cell": {"a": 6.801, "b": 10.436, "c": 6.055}, "sites": [["Zn", "4c", 0, 0.0597, 0.25], ["Se", "8d", 0.1319, 0.3453, 0.0296], ["O", "4c", 0, 0.4309, 0.25], ["O", "8d", 0.1579, 0.0668, 0.5448], ["O", "8d", 0.1951, 0.2097, 0.1569]], "relaxed_in": "r²SCAN", "starting_structure": "a calculated one from the Materials Project"}, "ground_state": {"method": "r²SCAN", "program": "dft", "energy_above_hull_meV_per_atom": 0, "magnetic_order": "none"}, "notes_on_the_results": {"notes": ["Every transition is moved up by 0.89 eV, which makes the least direct gap 4.41 eV, as in HSE06. That is also its band gap.", "The transition across r²SCAN's least direct gap, at Γ, is forbidden or nearly so: its Kane energy 2|p|²/m is under 0.01 eV. The first transition at that point whose mean Kane energy is 1 eV or more lies 0.78 eV higher.", "Direct absorption that is under 1 per μm, but can still matter in a thick piece, begins at the least direct gap of 4.41 eV.", "Some polarisation reaches 1 per μm at 4.70 eV, and at 4.91 eV all of them do, a spread of 0.21 eV. By axis, it is first reached at 4.70 eV along a, 4.80 eV along b and 4.91 eV along c.", "Up to 11 eV, the mean ε₂, smoothed, has peaks of 4.3 at 5.8 eV and 4.3 at 6.6 eV.", "The onsets share the error of HSE06's gap. In our tests on crystals other than halides to which it gave 4 to 6 eV, HSE06 missed 14 measured band gaps by 0.4 eV on average, nearly always too narrow, and 28 edges of absorption by as much, either way."]}, "run_times": {"this_property": ["HSE06 single point with band energies (32 atoms, 18 k-points, bands at 1 k-point): 40 s on 16 vCPUs (AMD EPYC).", "r²SCAN single point with independent-particle optics, 2 runs (32 atoms, 36 k-points): 35 s (1 k-point for the optics, 55 empty bands) and 12 min (94 empty bands) on 4 vCPUs (AMD EPYC).", "Together these used 62 vCPU-minutes."]}}